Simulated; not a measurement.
{"formula": "V(BF4)F", "space_group": "C2/c", "property": "a calculation that gave no result", "of": {"calculation": "magnetocrystalline anisotropy", "settings": {"functional": "r2SCAN", "self-consistent": false}}, "method": {"name": "magnetocrystalline anisotropy, for the crystal as relaxed in r²SCAN+U (U = 1 eV on V)", "program": "dft"}, "notes": ["The remaining notes are on the crystal's structure and ground state.", "In our tests on five chlorides and bromides, the gap in r²SCAN with a U was up to 1.5 eV too narrow. We have tested no fluoride, whose gap may be several eV too narrow.", "r²SCAN+U can choose the wrong magnetic order, or give one to a crystal that really has none."], "caution": "The crystal's structure or ground state is in some doubt; see the notes after the results.", "structure": {"cell": {"a": 7.015, "b": 7.951, "c": 7.423, "beta": 117.48}, "sites": [["V", "4a", 0, 0, 0], ["B", "4e", 0, 0.3422, 0.25], ["F", "4e", 0, 0.9057, 0.25], ["F", "8f", 0.0793, 0.2409, 0.1451], ["F", "8f", 0.1653, 0.4437, 0.3891]], "relaxed_in": "r²SCAN+U (U = 1 eV on V)", "starting_structure": "a calculated one from the Alexandria database"}, "ground_state": {"method": "r²SCAN+U", "program": "dft", "energy_above_hull_meV_per_atom": 26, "magnetic_order": "antiferromagnetic"}, "notes_on_the_results": {"notes": ["The anisotropy is not settled, since second variation comes out unstable, and self-consistent runs alone aren't made for an order of so low a symmetry. The finest k-mesh has 63 points, with a smearing of 0.05 eV. An unstable response may be the method's fault, or the calculated collinear order may be no minimum.", "The remaining notes are on the crystal's structure and ground state.", "In rougher runs, whose k-points may differ, another magnetic order has nearly the lowest one's energy, and a gap in r²SCAN+U that is about 0.4 eV narrower."]}, "run_times": {"this_calculation": ["r²SCAN single point with force-theorem magnetic anisotropy, stopped by an error, 3 runs (14 atoms, 63 k-points, spin-polarised): 23 to 35 s each on 16 vCPUs (AMD EPYC), summing to 88 s.", "r²SCAN single point (14 atoms, 63 k-points, spin-polarised): 12 s on 16 vCPUs (AMD EPYC).", "pymatgen, Ewald sums of magnetic dipoles: 1 s on 4 vCPUs (Intel Xeon).", "Together these used 27 vCPU-minutes."]}}